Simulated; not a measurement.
{"material": "amorphous SiO₂/largely crystalline HfO₂ with an oxide layer of 75% P and 25% Li", "family": "dipole layers between amorphous silica and largely crystalline hafnia", "design": {"dopant": "Li", "codopant": "P", "share": 75}, "added_cations_1e14_per_cm2": {"Li": 1.81, "P": 5.44}, "method": "Learned potentials made this structure. NEP89 quenched the two films, and PET-MAD relaxed them, and then, with every mass set to 25 u, melted the middle of the stack at 5000 K, held it at 3200 K for 4.5 ps, cooled it to 1400 K in 9 ps and then to 100 K, and relaxed it. r²SCAN at 500 eV (PAW, Γ point, dipole correction) then relaxed it for up to 12 steps, towards 0.12 eV/Å. Atoms tagged 0 stayed where the potentials put them, and those tagged 2 moved as one body. The undoped stacks' and crystalline oxides' values were calculated beforehand in the DFT code, with the same PAW files. A threshold shift is the vacuum step of a blank, which is the same stack with a layer of HfO₂, less this stack's. In trials with P alone, no chain of bonds joined the silica to the hafnia in 3 of 16 cells. The shift of such a cell is that of two separate faces with the oxide between them, and not of a bonded gate stack.", "check_against_measurements": "This method missed its check: for six elements, differences between mean shifts were 0.32 V off, where 0.25 was allowed and predicting no change gives 0.44. That supports a large change's direction, and not its size. The other quantities are unchecked. No measured shift was compared for Li. No measured shift was compared for P.", "limits": "There is no silicon channel, gate metal or fixed charge, and the layer was put at the interface by hand. The potentials have no explicit long-range electrostatics. PET-MAD's energies favour large dipoles more than r²SCAN's do, so it probably exaggerates differences between layers. The slab's free faces can set its gap. The melt's height is fixed by an assumed volume for each oxide, which the added thickness mostly repeats.", "note": "This is one small glass. Its step scatters from glass to glass by 0.6 to 1.2 V, depending on the layer, so only the mean of many is a prediction. A state's shares are as the DFT code divides it among the atoms, and another division would give other shares.", "zero_of_the_shifts": "The blank only adds HfO₂ to HfO₂, which should shift nothing, yet its vacuum step lies 0.26 ± 0.05 V from that of the stack with no layer, for an unknown cause. So the zero of these shifts is unsure by about that much, and those from the blank were mostly more negative than the measured ones.", "threshold_shift_of_all_cells_V": {"mean": -0.681, "standard_error": 0.123, "cells": 127, "mean_from_the_stack_with_no_layer": -0.417}, "r2SCAN": {"vacuum_step_hafnia_less_silica_eV": -1.822, "slab_gap_eV": 4.123, "highest_filled_state_shares": {"O": 0.95, "Si": 0.04, "Hf": 0.0, "Li": 0.0, "P": 0.01}, "lowest_empty_state_shares": {"O": 0.39, "Si": 0.0, "Hf": 0.61, "Li": 0.0, "P": 0.0}, "threshold_shift_V": 0.846, "largest_force_left_eV_per_angstrom": 0.1, "dopants": {"Li": {"effective_coordination_number": 2.66, "oxygen_bond_angstrom": 1.959, "share_of_its_oxygens_on_Si": 0.2, "share_of_its_oxygens_on_Hf": 0.2}, "P": {"effective_coordination_number": 3.88, "oxygen_bond_angstrom": 1.541, "share_of_its_oxygens_on_Si": 0.26, "share_of_its_oxygens_on_Hf": 0.57}}, "Si_O_Si_bridges": 44, "oxygens_on_one_Si": 9, "O_O_bonds": 0}, "structure_from_the_learned_potentials": {"cell_angstrom": [10.5, 10.5, 30.0], "elements": "O O O O O O Si O Si Si Si O O O O O Si Si Si O O O O O O Si Si Si O O O Si O O O O Si O O O O Si O O O O Si Si O O Si Si O O Si O O O O O Si Si Si Si O O O Si O O O Si O O Hf O O Hf O Hf O O O Hf O Hf O O O O Hf O Hf Hf Hf Hf O O O O O O Hf O O O Hf O Hf O O O O Hf O O Hf Hf O O O Hf O O Hf O Hf O O O Hf Hf O O O Hf Hf O O O O Hf O O Li O O O O O P P O P O P O O O O O O O P O Li P O", "tags": "101110011011010001010010011000100001011110010000100011110011111001010101211122122221221112212111211211222111121122221212211221122111221221112221111111111111111111111111", "positions_angstrom": [[8.335, 2.605, 10.038], [5.072, 6.774, 6.606], [5.065, 4.31, 10.629], [0.049, 3.5, 11.552], [0.666, 7.998, 11.973], [7.881, 7.636, 6.269], [1.552, 8.604, 6.612], [5.574, 8.663, 10.792], [3.687, 5.035, 9.996], [4.148, 9.952, 6.444], [8.111, 9.817, 11.359], [3.429, 6.325, 10.904], [2.979, 3.093, 6.514], [9.718, 3.768, 16.469], [3.766, 5.393, 8.336], [9.77, 1.144, 8.701], [4.413, 2.364, 6.745], [5.581, 9.23, 12.316], [8.202, 1.289, 9.105], [1.165, 6.703, 9.782], [1.189, 4.68, 8.095], [5.832, 3.13, 6.437], [1.647, 0.014, 12.259], [2.469, 7.542, 7.476], [9.342, 5.638, 5.548], [1.91, 7.094, 11.184], [3.056, 10.056, 11.584], [9.357, 4.074, 5.995], [6.7, 7.83, 8.461], [0.802, 9.751, 7.475], [2.821, 8.563, 11.058], [0.252, 5.694, 8.956], [4.373, 0.968, 5.897], [9.897, 6.681, 7.956], [2.63, 5.498, 6.013], [6.624, 6.25, 10.444], [3.447, 0.871, 8.898], [0.686, 5.691, 17.943], [0.547, 9.81, 10.008], [7.806, 4.317, 11.666], [3.436, 0.51, 18.581], [7.42, 2.819, 6.717], [1.883, 1.278, 8.715], [5.959, 5.48, 12.933], [0.444, 3.66, 5.907], [4.423, 2.023, 8.334], [1.805, 4.212, 6.639], [0.62, 0.262, 8.715], [6.962, 10.057, 12.487], [3.784, 10.035, 8.037], [9.432, 7.019, 6.416], [6.34, 7.835, 6.883], [4.266, 10.103, 12.715], [9.584, 4.986, 9.793], [6.743, 7.78, 10.056], [1.376, 1.438, 17.325], [8.34, 2.939, 5.309], [7.462, 1.465, 7.65], [5.55, 8.035, 13.389], [3.648, 0.564, 10.463], [8.538, 2.86, 17.047], [9.094, 3.827, 10.772], [6.287, 6.723, 13.879], [3.541, 6.37, 7.062], [8.438, 3.956, 7.393], [7.625, 0.135, 10.028], [2.795, 9.296, 5.739], [6.344, 5.007, 11.401], [5.598, 9.187, 6.319], [9.518, 10.152, 12.049], [0.24, 7.899, 5.872], [0.475, 9.556, 11.611], [7.77, 3.052, 22.673], [0.323, 2.907, 19.276], [2.134, 6.494, 20.601], [1.352, 5.638, 12.114], [7.769, 10.053, 22.674], [3.931, 1.299, 23.17], [10.15, 6.704, 15.12], [1.266, 6.548, 24.265], [7.814, 1.301, 24.63], [10.298, 6.55, 22.871], [10.297, 3.049, 22.873], [2.016, 2.977, 20.539], [2.561, 4.798, 24.641], [1.266, 3.048, 24.266], [4.449, 8.731, 18.86], [1.433, 9.813, 18.352], [6.459, 1.294, 20.897], [7.813, 4.8, 24.628], [6.521, 3.047, 24.26], [3.135, 6.285, 18.941], [9.183, 4.799, 23.158], [4.454, 4.874, 19.122], [7.646, 2.946, 20.592], [10.476, 0.927, 18.809], [0.12, 1.298, 24.686], [1.39, 8.321, 20.595], [8.319, 3.4, 18.605], [5.374, 1.297, 24.691], [8.702, 8.687, 15.817], [6.484, 0.56, 16.032], [1.267, 10.047, 24.266], [0.119, 4.799, 24.687], [2.52, 6.552, 22.684], [5.877, 3.527, 19.884], [0.662, 5.13, 16.098], [0.92, 4.891, 20.634], [5.017, 1.621, 19.426], [10.296, 10.048, 22.874], [3.715, 1.246, 21.007], [6.352, 8.613, 20.617], [5.044, 10.048, 22.878], [6.52, 6.547, 24.259], [2.561, 1.301, 24.642], [5.373, 8.297, 24.691], [7.669, 9.961, 17.268], [9.184, 1.298, 23.158], [8.935, 1.284, 17.218], [2.518, 3.053, 22.683], [7.771, 6.552, 22.673], [7.724, 6.785, 20.578], [3.907, 8.132, 21.079], [2.561, 8.3, 24.64], [3.933, 8.298, 23.168], [8.682, 6.378, 18.989], [7.755, 10.188, 20.49], [5.373, 4.798, 24.691], [7.813, 8.3, 24.628], [7.916, 7.057, 14.017], [2.506, 9.91, 20.319], [9.95, 4.807, 19.153], [0.119, 8.297, 24.688], [5.044, 3.048, 22.878], [8.809, 8.36, 21.075], [6.52, 10.047, 24.26], [9.184, 8.298, 23.158], [2.334, 4.588, 15.623], [8.624, 4.788, 20.992], [9.004, 1.339, 20.787], [5.045, 6.547, 22.876], [3.931, 4.798, 23.17], [2.518, 10.054, 22.684], [3.591, 4.843, 21.049], [3.261, 3.515, 14.463], [5.327, 2.297, 17.48], [6.535, 0.136, 18.762], [9.008, 9.908, 18.848], [5.913, 5.558, 17.64], [2.18, 3.354, 12.884], [5.05, 8.024, 20.003], [5.917, 2.015, 16.104], [8.115, 8.302, 10.77], [1.53, 4.128, 11.806], [4.948, 2.237, 14.985], [8.775, 7.267, 15.314], [5.616, 6.55, 19.979], [8.014, 6.285, 16.351], [2.976, 10.3, 16.181], [7.215, 2.951, 16.055], [6.574, 8.056, 17.295], [1.237, 0.959, 20.451], [2.38, 4.03, 10.438], [6.495, 6.632, 16.784], [3.362, 3.148, 19.104], [4.033, 0.39, 14.728], [2.368, 0.263, 17.447], [5.753, 6.51, 15.409]]}, "structure_after_r2SCAN": {"cell_angstrom": [10.5, 10.5, 30.0], "elements": "O O O O O O Si O Si Si Si O O O O O Si Si Si O O O O O O Si Si Si O O O Si O O O O Si O O O O Si O O O O Si Si O O Si Si O O Si O O O O O Si Si Si Si O O O Si O O O Si O O Hf O O Hf O Hf O O O Hf O Hf O O O O Hf O Hf Hf Hf Hf O O O O O O Hf O O O Hf O Hf O O O O Hf O O Hf Hf O O O Hf O O Hf O Hf O O O Hf Hf O O O Hf Hf O O O O Hf O O Li O O O O O P P O P O P O O O O O O O P O Li P O", "tags": "101110011011010001010010011000100001011110010000100011110011111001010101211122122221221112212111211211222111121122221212211221122111221221112221111111111111111111111111", "positions_angstrom": [[8.319, 2.632, 9.985], [5.072, 6.774, 6.606], [5.078, 4.203, 10.429], [0.041, 3.441, 11.522], [0.737, 7.947, 11.978], [7.881, 7.636, 6.269], [1.552, 8.604, 6.612], [5.614, 8.437, 10.868], [3.676, 4.97, 9.959], [4.148, 9.952, 6.444], [8.147, 9.746, 11.358], [3.443, 6.23, 10.919], [2.979, 3.093, 6.514], [9.366, 2.96, 16.756], [3.766, 5.393, 8.336], [9.77, 1.144, 8.701], [4.413, 2.364, 6.745], [5.64, 9.024, 12.379], [8.202, 1.289, 9.105], [1.187, 6.691, 9.755], [1.189, 4.68, 8.095], [5.832, 3.13, 6.437], [1.739, -0.094, 12.27], [2.469, 7.542, 7.476], [9.342, 5.638, 5.548], [1.938, 7.037, 11.153], [3.121, 9.944, 11.524], [9.357, 4.074, 5.995], [6.7, 7.83, 8.461], [0.802, 9.751, 7.475], [2.842, 8.496, 10.921], [0.252, 5.694, 8.956], [4.373, 0.968, 5.897], [9.897, 6.681, 7.956], [2.63, 5.498, 6.013], [6.732, 6.114, 10.332], [3.447, 0.871, 8.898], [0.314, 4.818, 18.236], [0.566, 9.82, 10.02], [7.789, 4.245, 11.67], [3.017, -0.508, 18.376], [7.42, 2.819, 6.717], [1.883, 1.278, 8.715], [5.705, 5.295, 12.7], [0.444, 3.66, 5.907], [4.423, 2.023, 8.334], [1.805, 4.212, 6.639], [0.62, 0.262, 8.715], [6.996, 9.897, 12.504], [3.784, 10.035, 8.037], [9.432, 7.019, 6.416], [6.34, 7.835, 6.883], [4.284, 9.862, 12.7], [9.593, 4.997, 9.816], [6.799, 7.67, 10.042], [0.897, 0.424, 17.239], [8.34, 2.939, 5.309], [7.462, 1.465, 7.65], [5.66, 7.852, 13.495], [3.688, 0.522, 10.459], [8.153, 1.919, 17.041], [9.094, 3.814, 10.76], [6.106, 6.357, 13.801], [3.541, 6.37, 7.062], [8.438, 3.956, 7.393], [7.667, 0.142, 10.076], [2.795, 9.296, 5.739], [6.329, 4.872, 11.249], [5.598, 9.187, 6.319], [9.554, 10.061, 12.069], [0.24, 7.899, 5.872], [0.521, 9.505, 11.61], [7.272, 1.929, 22.559], [-0.148, 1.813, 19.224], [1.654, 5.337, 20.406], [1.34, 5.575, 12.066], [7.272, 8.93, 22.56], [3.434, 0.175, 23.057], [9.864, 5.8, 15.27], [0.768, 5.424, 24.152], [7.316, 0.177, 24.517], [9.8, 5.426, 22.758], [9.799, 1.926, 22.76], [1.566, 1.901, 20.449], [2.063, 3.675, 24.528], [0.769, 1.924, 24.152], [3.903, 7.702, 18.81], [1.026, 8.749, 18.159], [5.963, 0.2, 20.813], [7.316, 3.677, 24.515], [6.023, 1.924, 24.146], [2.779, 5.205, 18.802], [8.686, 3.676, 23.044], [4.027, 3.75, 18.878], [7.135, 1.843, 20.524], [10.041, -0.149, 18.73], [-0.378, 0.175, 24.572], [0.967, 7.2, 20.399], [7.806, 2.307, 18.6], [4.876, 0.174, 24.578], [8.416, 7.81, 15.911], [6.043, -0.249, 15.965], [0.769, 8.924, 24.152], [-0.378, 3.676, 24.574], [2.022, 5.428, 22.57], [5.378, 2.488, 19.865], [0.367, 4.306, 16.366], [0.434, 3.74, 20.648], [4.537, 0.568, 19.326], [9.798, 8.924, 22.761], [3.255, 0.132, 20.88], [5.854, 7.519, 20.475], [4.547, 8.925, 22.765], [6.022, 5.424, 24.146], [2.063, 0.178, 24.529], [4.875, 7.174, 24.577], [7.22, 9.074, 17.163], [8.686, 0.175, 23.045], [8.536, 0.339, 17.108], [2.021, 1.929, 22.569], [7.273, 5.429, 22.559], [7.216, 5.684, 20.466], [3.439, 6.963, 20.976], [2.064, 7.177, 24.526], [3.435, 7.174, 23.055], [8.136, 5.218, 18.88], [7.264, 9.097, 20.385], [4.876, 3.675, 24.577], [7.315, 7.176, 24.514], [7.758, 6.343, 13.995], [2.087, 8.768, 20.122], [9.451, 3.692, 19.147], [-0.379, 7.174, 24.574], [4.547, 1.925, 22.765], [8.308, 7.254, 20.943], [6.023, 8.924, 24.147], [8.686, 7.175, 23.044], [2.033, 3.689, 15.954], [8.161, 3.686, 20.907], [8.517, 0.23, 20.724], [4.547, 5.424, 22.763], [3.434, 3.674, 23.056], [2.021, 8.931, 22.57], [3.088, 3.718, 20.894], [3.003, 2.996, 14.523], [4.971, 1.503, 17.454], [6.05, -0.87, 18.66], [8.526, 8.897, 18.739], [5.421, 4.644, 17.346], [2.147, 3.294, 12.867], [4.554, 6.909, 19.884], [5.542, 1.224, 16.058], [8.164, 8.25, 10.716], [1.522, 4.071, 11.777], [4.571, 1.531, 14.964], [8.495, 6.406, 15.366], [5.146, 5.452, 19.802], [7.608, 5.404, 16.257], [2.495, 9.394, 15.971], [6.884, 2.105, 16.004], [6.183, 7.145, 17.313], [0.811, -0.177, 20.312], [2.376, 3.961, 10.416], [6.086, 5.784, 16.653], [2.878, 2.063, 18.974], [3.52, -0.217, 14.622], [1.914, -0.733, 17.282], [5.432, 5.94, 15.233]]}, "run_times": ["melt and quench of 2 cells with the learned potential PET-MAD, 64 runs (168 atoms): 2,181 to 4,657 s each on 4 vCPUs (AMD EPYC, Intel Xeon).", "r²SCAN relaxation, 128 runs (168 atoms): 106 to 568 s each on 16 vCPUs (AMD EPYC, Intel Xeon).", "HSE06 single point, 4 runs (168 atoms): 390 to 736 s each on 16 vCPUs (AMD EPYC, Intel Xeon)."]}